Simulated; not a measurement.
{"formula": "AsP2BrO8", "space_group": "C2/m", "property": "relaxed structure and formation energy", "method": {"name": "r²SCAN", "program": "dft", "known_error": "On oxides and halides in our tests, it missed measured formation enthalpies by 0.07 eV per atom and volumes by 1% on average. Its competing phases and elements may have used any of our builds. Put on one zero, their energies agreed within 0.13 meV per atom in nine of ten, but about one magnetic run in fifty ended in another state."}, "notes": ["A learned potential took the relaxation's first steps, and DFT finished it. No distortion of lower symmetry was looked for, except any that an order of spins or orbitals brings, so the crystal may be unstable against one.", "The hull is built from a list of measured and predicted phases of these elements, in the same method. Most of those were relaxed by a learned potential and then loosely by DFT, which in a few left the potential's cell as it was.", "A label such as O1 counts that element's sites, in the structure's order.", "Our list of phases has no other structure of this formula, so none was compared.", "The gap in r²SCAN is typically 20 to 30% too narrow, by our tests."], "structure": {"cell": {"a": 7.949, "b": 4.999, "c": 8.617, "beta": 100.93}, "sites": [["As", "2a", 0, 0, 0], ["P", "4i", 0.3173, 0, 0.8219], ["Br", "2c", 0, 0, 0.5], ["O", "4i", 0.2127, 0, 0.9556], ["O", "4i", 0.227, 0, 0.6544], ["O", "8j", 0.0626, 0.2512, 0.1516]], "relaxed_in": "r²SCAN", "before_relaxation": {"source": "a calculated one from the Alexandria database", "space_group": "C2/m", "cell": {"a": 8.149, "b": 5.053, "c": 8.813, "beta": 102.13}, "sites": [["As", "2a", 0, 0, 0], ["P", "4i", 0.3121, 0, 0.8217], ["Br", "2c", 0, 0, 0.5], ["O", "4i", 0.2086, 0, 0.9509], ["O", "4i", 0.2256, 0, 0.6536], ["O", "8j", 0.0692, 0.2513, 0.1517]]}}, "values": {"formation_energy_eV_per_atom": -1.579, "energy_above_hull_meV_per_atom": 57, "cohesive_energy_eV_per_atom": 4.39, "band_gap_eV": 1.94, "gap_is_direct": true, "least_direct_gap_eV": 1.94, "density_g_per_cm3": 3.41, "volume_Å3_per_atom": 14.01, "magnetic_order": "none", "dimensions_of_bonding": 3, "is_polar": false, "nearest_neighbours_Å": {"P–O": 1.49, "As–O": 1.8, "Br–O": 2.03}, "neighbours": {"As": "6 O (2 at 1.80 and 4 at 1.81 Å) [AsO₆ octahedron]", "P": "4 O (1 at 1.49, 1 at 1.54 and 2 at 1.56 Å)", "Br": "2 O at 2.03 Å (180° apart)", "O1": "1 P at 1.54 Å and 1 As at 1.80 Å (P–O–As 145°)", "O2": "1 P at 1.49 Å and 1 Br at 2.03 Å (P–O–Br 147°)", "O3": "1 P at 1.56 Å and 1 As at 1.81 Å (P–O–As 137°)"}, "lowest_mixture_of_other_formulas": [{"formula": "AsPO5", "space_group": "P2_12_12_1", "share_of_atoms": 0.583, "formation_energy_eV_per_atom": -1.743, "structure_is_from": "the Materials Project"}, {"formula": "P2O5", "space_group": "Pnma", "share_of_atoms": 0.292, "formation_energy_eV_per_atom": -2.118, "structure_is_from": "the Materials Project"}, {"formula": "Br2", "share_of_atoms": 0.083}, {"formula": "O2", "space_group": "C2/m", "share_of_atoms": 0.042, "formation_energy_eV_per_atom": -0.028, "structure_is_from": "the Materials Project"}], "energy_above_that_mixture_meV_per_atom": 57}, "notes_on_the_results": {"notes": ["Through its 6 O, As shares corners with 6 P. Through its 4 O, P shares corners with 3 As. That count leaves out Br.", "The formation energy is relative to black As (not its usual form), black P (measured enthalpies usually start from red P or else from white P, which lies higher), solid Br₂ and O₂ molecules.", "No moments survive from a start with parallel spins.", "The band gap is direct, at the zone-boundary point k = (1, 0, −0.5). Here k is in the reciprocal axes of the conventional cell."]}, "run_times": {"relaxation_and_ground_state": ["The learned potential PET-MAD, first guess at the structure, which DFT may not use (12 atoms): 13 s on 4 vCPUs (AMD EPYC).", "r²SCAN single point, 2 runs (12 atoms): 19 s (64 k-points, spin-polarised) and 19 s (256 k-points) on 4 vCPUs (Intel Xeon).", "r²SCAN relaxation (12 atoms, 64 k-points, 8 steps): 17 s on 4 vCPUs (Intel Xeon).", "r²SCAN single point with band energies (12 atoms, 64 k-points, bands at 106 k-points): 7 s on 16 vCPUs (Intel Xeon).", "r²SCAN single point with band energies, 2 runs (12 atoms, 64 k-points): 8 s (bands at 10 k-points) and 12 s (bands at 17 k-points) on 4 vCPUs (Intel Xeon).", "Together these used 7.7 vCPU-minutes."]}}